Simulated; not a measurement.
{"formula": "LiAlSe2", "space_group": "Pna2_1", "property": "band gap under pressure", "method": {"name": "r²SCAN, from cells of slightly less and more volume with the shape and atoms relaxed, at 0 K", "program": "dft", "known_error": "In our tests of r²SCAN on nine mostly stiff crystals without moments, the gap's dE/d ln V was on average 1.0 eV from the measured one and its dE/dP 7 meV per GPa, though a soft crystal's error per GPa can be many times that."}, "notes": ["The remaining notes are on the crystal's structure and ground state.", "The gap in r²SCAN is typically 20 to 30% too narrow, by our tests."], "structure": {"cell": {"a": 6.855, "b": 8.284, "c": 6.563}, "sites": [["Li", "4a", 0.0865, 0.1221, 0], ["Al", "4a", 0.0733, 0.626, 0.0037], ["Se", "4a", 0.0644, 0.616, 0.3692], ["Se", "4a", 0.0943, 0.1369, 0.39]], "relaxed_in": "r²SCAN", "starting_structure": "a measured one from the Crystallography Open Database"}, "values": {"gap_slope_with_pressure_meV_per_GPa": 95.5, "gap_slope_with_log_volume_eV": -3.8, "least_direct_gap_slope_with_log_volume_eV": -3.8, "hydrostatic_bulk_modulus_GPa": 39.8}, "ground_state": {"method": "r²SCAN", "program": "dft", "energy_above_hull_meV_per_atom": 0, "band_gap_eV": 3.81, "magnetic_order": "none"}, "notes_on_the_results": {"notes": ["With 2% less and more volume (steps of 0.02 in ln V), and the shape and atoms relaxed, the pressure changes by +0.83 and −0.76 GPa, which is a bulk modulus of 39.8 GPa. Each 1% of volume changes a by 0.29%, b by 0.40% and c by 0.31%.", "The r²SCAN gap changes by +77 meV when squeezed and by −75 meV when stretched, so dE/d ln V is −3.80 eV and dE/dP is 95.5 meV per GPa.", "The gap stays direct, so the least direct gap has nearly the same slope."]}, "run_times": {"this_property": ["r²SCAN relaxation in a fixed cell, 6 runs (16 atoms, 96 k-points): from 12 s (1 step) to 27 s (4 steps) on 16 vCPUs (AMD EPYC), summing to 2.2 min.", "r²SCAN single point with band energies, 3 runs (16 atoms, 36 k-points, bands at 46 k-points): 10 to 19 s each on 16 vCPUs (AMD EPYC), summing to 41 s.", "Together these used 46 vCPU-minutes."]}}